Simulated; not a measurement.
{"material": "amorphous Si₂N₂O", "defect": "Pb in place of Si", "method": "These results are calculated by density functional theory, in the hybrid HSE06 unless a key names another functional. The film is modelled by 6 periodic cells, with no surface, which were chosen from 32 for a low energy, a wide gap and few dangling bonds. First the learned potential PET-MAD-S 1.6 quenched 1 from the melt at about 60 K/ps, with springs to keep hot anions from pairing; learned NEP potentials quenched 5 from the melt at about 4 K/ps and a chosen density, with springs against gas molecules, and the learned PET-MAD-S 1.6 annealed those. r²SCAN then aged each by keeping whichever of over 100 local disturbances lowered it, and r²SCAN+rVV10 relaxed it to zero stress. Plain r²SCAN then relaxed its atoms once more. Each site is a random Si atom of a cell. The film only relaxes about the defect, and isn't melted or annealed with it, so an impurity that was there during growth may be bonded otherwise. Our plane-wave PAW DFT code relaxed each charge at fixed volume and spin, first in r²SCAN (500 eV) from distorted starts and from the neighbouring charges' structures, and then in HSE06 (450 eV) from the best of those, at the k-point (¼, ¼, ¼), with Γ too for the band edges. Spin–orbit coupling and zero-point motion are left out. Charged cells have Kumagai and Oba's correction, and vertical levels that of Gake et al., both in our own code, with the film's dielectric constants from perturbation theory in r²SCAN, at Γ in one to three of its cells.", "known_error": "In our tests, mostly on vacancies, H and main-group guests in oxides and nitrides, a site's thermodynamic level in HSE06 moved by 0.05 eV in VASP at the same structures (root mean square), by 0.2 in a cell four times as large, and by 0.2 with 60% more starts, which moved a mean of six sites by 0.1. Most hardly moved, and a few by 1 eV or more. Those starts moved HSE06's vertical levels by 0.4 eV, and formation energies in both HSE06 and r²SCAN by 0.2, apart from two sites in Si₃N₄. Where we compared them, HSE06's gaps of such cells lay from about 1.5 eV under measured ones (SiO₂ and AlN) to about 1 over (Nb₂O₅), so whether a level near an edge is in a real film's gap isn't settled.", "check_against_measurements": "We found no measured level of an identified defect in an amorphous nitride. In HSE06, eleven vertical levels in amorphous oxides were 0.9 eV from measured absorption, photoemission and detrapping energies (root mean square), which misses our bar of 0.6, though an absorption also has the attraction that these leave out. The error in a change was 1.2 eV, against 2.1 for predicting none. HSE06's thermodynamic levels in two silicate glasses failed against redox potentials in melts: under 80% of pairs were in order, and changes were worse than predicting none. A melt compensates each charge and these cells don't, and the errors follow the defect's charge, by about 1 eV for each unit.", "definitions": "A level is the Fermi level at which two relaxed charges are equal in energy, whatever barrier lies between them. A vertical level keeps the atoms of its first charge, and has no attraction between electron and hole. Each method's edges are its own highest filled and lowest empty levels of the same cell with nothing added. They can be tail states, and they and the film's own traps can lie on the miscoordinated atoms that a fast quench leaves. U is the level at which a charge gains an electron less that at which it loses one. It is given only at sites where every carrier is on or beside the defect, and the spin on the Pb changes in both steps with no bond between anions made or broken, so its mean needn't be the difference of the mean levels. A carrier counts as spread if under about half of it lies in a sphere of 15 atoms' volume. So small a cell can't hold a shallow, hydrogen-like state. A state with no unpaired electron is spin-restricted. Each method has its own state of each charge, which is the lowest that it found, except that one with a spread carrier has to be 0.7 eV lower to count, and one with a carrier trapped elsewhere 0.5 eV. Charges that weren't tried can be lower, as the film itself can trap further carriers. A bond is any contact within 0.45 Å of the covalent radii's sum that no third atom bridges at over 80°. Formation energies have the Fermi level at the method's own valence edge, and exchange atoms with fcc Pb and Si. They leave out what the glass itself gained, where undoing the defect shows a gain. If the Pb held all the change, its formal valence would be the charge plus 4. An atom's spin or share is that in its Voronoi cell.", "charges_tried": ["+1", "0", "−1", "−2"], "site": "5 of 6", "place_angstrom": [3.5, 2.04, 7.45], "bonds_of_the_Si_that_was_there_in_r2scan": "O at 1.65, O at 1.66, N at 1.71, N at 1.72 Å", "the_host_cells_atoms_by_number_of_bonds_in_r2scan": {"N": {"2": 1, "3": 41, "4": 2}, "O": {"2": 22}, "Si": {"4": 43, "5": 1}}, "structure_before_relaxing_made_from_the_r2scan_host": {"lattice_angstrom": [[11.337, 0.254, -0.166], [0.25, 10.984, -0.148], [-0.163, -0.148, 10.613]], "positions_angstrom": {"N1": [8.77, 9.13, 2.86], "N2": [8.17, 6.69, 4.06], "N3": [2.21, 6.44, 2.21], "N4": [10.74, 3.15, 1.56], "N5": [10.92, 9.67, 0.27], "N6": [0.51, 2.91, 10.1], "N7": [9.17, 7.46, 9.51], "N8": [11.46, 5.09, 3.51], "N9": [9.17, 4.62, 10.14], "N10": [5.64, 9.97, 2.73], "N11": [2.77, 4.83, 10.33], "N12": [8.68, 7.69, 6.68], "N13": [3.48, 1.18, 2.65], "N14": [6.34, 8.63, 5.38], "N15": [10.79, 10.63, 2.88], "N16": [7.32, 0.22, 6.13], "N17": [9.13, 4.55, 5.44], "N18": [8.39, 0.29, 0.86], "N19": [7.36, 4.24, 8.06], "N20": [2.13, 9.41, 2.17], "N21": [6.39, 2.25, 1.66], "N22": [6.63, 4.73, 0.22], "N23": [3.69, 10.61, 0.24], "N24": [2.83, 3.4, 8.26], "N25": [6.66, 5.74, 5.85], "N26": [4.66, 9.15, 8.93], "N27": [-0.02, 8.02, 7.86], "N28": [7.24, 9.33, 8.19], "N29": [7.6, 2.59, 5.81], "N30": [10.2, 1.32, 5.37], "N31": [10.31, 1.21, 9.96], "N32": [4.44, 4.2, 2.03], "N33": [9.78, 2.94, 7.61], "N34": [3.45, 2.3, 0.21], "N35": [5.73, 0.41, 10.11], "N36": [-0.3, 5.66, 1.09], "N37": [4.19, 8.08, 0.94], "N38": [4.15, 10.43, 4.59], "N39": [1.0, 0.55, 1.45], "N40": [5.65, 1.64, 4.31], "N41": [7.08, 4.03, 3.27], "N42": [8.21, 1.09, 3.54], "N43": [3.41, 0.74, 8.56], "N44": [2.04, 3.66, 2.07], "O45": [8.64, 6.83, 1.38], "O46": [0.62, 1.98, 3.82], "O47": [2.84, 9.79, 6.75], "O48": [6.75, 6.8, 8.35], "O49": [4.02, 7.91, 3.65], "O50": [6.67, 9.06, 0.22], "O51": [5.06, 2.29, 6.97], "O52": [0.52, 1.46, 7.72], "O53": [2.27, 8.54, 9.3], "O54": [2.73, 1.44, 6.12], "O55": [5.36, 10.58, 6.89], "O56": [0.43, 7.13, 10.02], "O57": [11.25, 7.84, 2.88], "O58": [0.29, 3.57, 5.98], "O59": [11.05, 6.5, 5.73], "O60": [10.46, 8.98, 5.14], "O61": [1.41, 10.69, 4.75], "O62": [4.72, 5.31, 7.98], "O63": [9.66, 9.9, 8.8], "O64": [2.25, 6.2, 8.05], "O65": [7.69, 2.3, 9.94], "O66": [6.42, 7.59, 2.35], "Si67": [3.5, 2.73, 1.89], "Si68": [10.39, 7.86, 6.36], "Si69": [8.01, 7.57, 2.63], "Si70": [0.58, 3.35, 2.93], "Si71": [7.11, 1.43, 0.35], "Si72": [10.76, 5.04, 5.11], "Si73": [2.3, 3.22, 9.9], "Si74": [8.93, 10.81, 2.35], "Si75": [6.29, 5.47, 7.53], "Si76": [9.74, 10.73, 10.17], "Si77": [7.59, 3.95, 9.79], "Si78": [2.58, -0.01, 1.77], "Si79": [4.69, 0.44, 3.59], "Si80": [3.08, 7.94, 2.29], "Si81": [6.16, 4.05, 1.64], "Si82": [10.33, 8.99, 3.55], "Si83": [6.17, 1.63, 5.98], "Si84": [8.44, 3.68, 6.85], "Si85": [0.15, 1.75, 0.7], "Si86": [1.32, 7.36, 8.69], "Si87": [10.75, 4.36, 0.34], "Si88": [8.49, 1.17, 5.27], "Si89": [0.49, 6.15, 2.53], "Si90": [9.52, 6.41, 0.11], "Si91": [6.78, 9.85, 6.6], "Si92": [10.94, 2.48, 6.42], "Si93": [6.19, 9.74, 9.46], "Si94": [2.82, 10.85, 5.51], "Si95": [10.83, 2.22, 8.73], "Si96": [7.42, 7.27, 5.51], "Si97": [6.92, 2.29, 3.3], "Si98": [4.01, 0.77, 10.15], "Si99": [7.69, 5.04, 4.53], "Si100": [-0.05, 0.58, 4.32], "Si101": [3.54, 8.89, 10.19], "Si102": [8.02, 7.8, 8.29], "Si103": [5.09, 9.05, 4.19], "Si104": [0.59, 9.96, 1.65], "Si105": [10.56, 8.5, 9.36], "Si106": [3.0, 5.06, 1.48], "Si107": [4.04, 10.19, 7.76], "Si108": [3.27, 5.05, 8.63], "Si109": [5.71, 8.76, 1.49], "Pb110": [3.5, 2.04, 7.45]}}, "gap_in_hse06_ev": 4.71, "gap_in_r2scan_ev": 3.81, "levels": [{"charges": "+1/0", "above_valence_edge_in_hse06_ev": 0.34, "below_conduction_edge_in_hse06_ev": 4.37, "above_valence_edge_in_r2scan_ev": -0.22, "notes_on_hse06": ["Here a carrier lies mainly on the film's atoms beyond the defect's first neighbours at charge +1, in a trap that the film has anyway or that the defect made."]}, {"charges": "0/−1", "above_valence_edge_in_hse06_ev": 2.08, "below_conduction_edge_in_hse06_ev": 2.63, "above_valence_edge_in_r2scan_ev": 1.31}, {"charges": "−1/−2", "above_valence_edge_in_hse06_ev": 1.39, "below_conduction_edge_in_hse06_ev": 3.32, "above_valence_edge_in_r2scan_ev": 0.82}, {"charges": "0/−2", "above_valence_edge_in_hse06_ev": 1.73, "below_conduction_edge_in_hse06_ev": 2.98, "above_valence_edge_in_r2scan_ev": 1.07}], "vertical_levels": [{"from_charge": "0", "to_charge": "−1", "above_valence_edge_in_hse06_ev": 3.67, "below_conduction_edge_in_hse06_ev": 1.04}, {"from_charge": "−1", "to_charge": "0", "above_valence_edge_in_hse06_ev": 0.5, "below_conduction_edge_in_hse06_ev": 4.21}, {"from_charge": "−1", "to_charge": "−2", "above_valence_edge_in_hse06_ev": 3.44, "below_conduction_edge_in_hse06_ev": 1.27}, {"from_charge": "−2", "to_charge": "−1", "above_valence_edge_in_hse06_ev": 0.45, "below_conduction_edge_in_hse06_ev": 4.27}], "u_by_charge_in_hse06_ev": {"−1": -0.7}, "states_in_hse06": [{"charge": "+1", "unpaired_electrons": 1, "carriers": "some trapped elsewhere in the film", "lowest_of_the_charges_tried_at_fermi_levels": "below 0.34 eV", "formation_energy_in_r2scan_ev": 6.97, "correction_included_in_hse06_ev": 0.49, "bonds_of_the_added_Pb": "O at 2.01, N at 2.02, O at 2.05, N at 2.08 Å", "atoms_with_most_spin": [{"atom": "N22", "spin": 0.84, "from_the_added_atom_angstrom": 5.4, "bonds": "Si at 1.74, Si at 1.76 Å"}], "unpaired_electrons_tried_in_either_method": [1], "starts": {"HSE06": 3, "r²SCAN": 14}, "largest_force_ev_per_angstrom": 0.015, "relaxed_positions_of_atoms_that_moved_over_0.15_angstrom": {"N11": [2.8, 4.94, 10.45], "N24": [2.51, 3.75, 8.35], "N43": [3.27, 0.6, 8.63], "O51": [5.33, 2.39, 6.96], "O53": [2.16, 8.78, 9.38], "O54": [2.44, 1.34, 5.73], "O61": [1.36, 10.46, 4.63], "O64": [2.44, 6.49, 8.17], "Si73": [2.23, 3.36, 10.0], "Si86": [1.33, 7.53, 8.72], "Si94": [2.76, 10.71, 5.39], "Si108": [3.27, 5.24, 8.76], "Pb110": [3.32, 2.21, 7.32]}}, {"charge": "0", "unpaired_electrons": 0, "lowest_of_the_charges_tried_at_fermi_levels": "above 0.34 eV and below 1.73 eV", "formation_energy_in_r2scan_ev": 6.74, "bonds_of_the_added_Pb": "O at 2.01, N at 2.02, O at 2.04, N at 2.08 Å", "unpaired_electrons_tried_in_either_method": [0], "starts": {"HSE06": 1, "r²SCAN": 13}, "largest_force_ev_per_angstrom": 0.009, "relaxed_positions_of_atoms_that_moved_over_0.15_angstrom": {"N11": [2.81, 4.95, 10.47], "N24": [2.51, 3.75, 8.37], "N43": [3.27, 0.61, 8.63], "O51": [5.33, 2.38, 6.96], "O53": [2.16, 8.78, 9.38], "O54": [2.46, 1.35, 5.73], "O61": [1.36, 10.48, 4.63], "O64": [2.44, 6.49, 8.19], "Si73": [2.24, 3.37, 10.02], "Si86": [1.33, 7.53, 8.74], "Si94": [2.77, 10.73, 5.39], "Si108": [3.29, 5.24, 8.78], "Pb110": [3.32, 2.23, 7.33]}}, {"charge": "−1", "unpaired_electrons": 1, "carriers": "on or beside the defect", "formation_energy_in_r2scan_ev": 8.06, "correction_included_in_hse06_ev": 0.05, "bonds_of_the_added_Pb": "N at 2.12, O at 2.15, O at 2.17, N at 2.23 Å", "atoms_with_most_spin": [{"atom": "Pb110", "spin": 0.38}, {"atom": "N24", "spin": 0.18, "from_the_added_atom_angstrom": 2.1, "bonds": "Si at 1.68, Si at 1.70, Pb at 2.12 Å"}, {"atom": "O51", "spin": 0.18, "from_the_added_atom_angstrom": 2.2, "bonds": "Si at 1.57, Pb at 2.15 Å"}, {"atom": "O54", "spin": 0.15, "from_the_added_atom_angstrom": 2.2, "bonds": "Si at 1.60, Pb at 2.17 Å"}], "other_minima": [{"uncorrected_energy_over_this_in_hse06_ev": -0.21, "unpaired_electrons": 1, "carriers": "some trapped elsewhere in the film"}], "unpaired_electrons_tried_in_either_method": [1], "starts": {"HSE06": 2, "r²SCAN": 13}, "largest_force_ev_per_angstrom": 0.024, "relaxed_positions_of_atoms_that_moved_over_0.15_angstrom": {"N11": [2.8, 4.95, 10.47], "N24": [2.48, 3.77, 8.35], "N29": [7.77, 2.53, 5.74], "N30": [10.32, 1.2, 5.41], "O51": [5.53, 2.27, 7.15], "O53": [2.14, 8.8, 9.39], "O54": [2.05, 1.2, 5.79], "O61": [1.32, 10.27, 4.56], "O64": [2.45, 6.52, 8.19], "Si73": [2.24, 3.37, 9.97], "Si83": [6.35, 1.57, 6.0], "Si86": [1.33, 7.54, 8.73], "Si92": [11.07, 2.39, 6.43], "Si94": [2.67, 10.64, 5.4], "Si108": [3.26, 5.23, 8.77], "Pb110": [3.38, 2.41, 7.01]}}, {"charge": "−2", "unpaired_electrons": 0, "carriers": "on or beside the defect", "lowest_of_the_charges_tried_at_fermi_levels": "above 1.73 eV", "formation_energy_in_r2scan_ev": 8.88, "correction_included_in_hse06_ev": 0.5, "bonds_of_the_added_Pb": "N at 2.19, O at 2.23, N at 2.41 Å", "other_minima": [{"uncorrected_energy_over_this_in_hse06_ev": 0.2, "unpaired_electrons": 0}], "unpaired_electrons_tried_in_either_method": [0, 2], "starts": {"HSE06": 2, "r²SCAN": 18}, "largest_force_ev_per_angstrom": 0.037, "relaxed_positions_of_atoms_that_moved_over_0.15_angstrom": {"N11": [2.8, 4.95, 10.45], "N24": [2.56, 3.72, 8.32], "N29": [7.76, 2.51, 5.73], "N30": [10.31, 1.14, 5.43], "N43": [3.29, 0.73, 8.43], "O46": [0.58, 1.85, 3.7], "O47": [2.86, 9.57, 6.73], "O51": [5.51, 2.25, 7.16], "O53": [2.16, 8.76, 9.39], "O54": [1.55, 0.85, 5.63], "O61": [1.25, 9.87, 4.5], "O64": [2.42, 6.49, 8.17], "Si83": [6.34, 1.58, 6.03], "Si86": [1.33, 7.52, 8.73], "Si88": [8.61, 1.08, 5.24], "Si92": [11.04, 2.34, 6.43], "Si94": [2.54, 10.38, 5.37], "Si98": [3.96, 0.85, 9.96], "Si100": [0.24, 0.43, 4.51], "Si108": [3.26, 5.2, 8.74], "Pb110": [3.33, 2.43, 6.72]}}]}